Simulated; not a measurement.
{"formula": "Ca2Sn3Bi3", "space_group": "P-62m", "property": "optical response and colour of a metal", "method": {"name": "r²SCAN+rVV10", "program": "dft", "known_error": "In our tests on 21 metals, its reflectance near 633 nm missed the measured one by 4 percentage points in the median, but by 19 to 28 in copper, TiN and AuAl₂, and in an earlier test by 38 in VN."}, "notes": ["The spectrum is that of independent particles, without local fields or spin–orbit coupling. The free electrons' damping isn't calculated, but taken as 0.1 eV. The transitions between bands are smeared by 0.1 eV, and their lifetimes, which would smooth peaks and dips, are left out.", "A reflectance is a flat surface's at normal incidence, and the colour is that of its mirror reflection in daylight. They and ε are means over polarisations. The film is free-standing and has that mean ε, and the sunlight is AM1.5G. The sphere is far smaller than the wavelength, and a value for a range is a mean over photon energy.", "The lowest plasmon is taken as the first energy at which ε₁ rises through zero with an ε₂ under 2, or under 5 if that zero is sharp. The strongest peak of energy loss can lie far higher. Over 8 eV ε₁ often grazes zero, so the plasmon can be many eV wide, and another zero could have counted. Its energy hasn't been tested against measurement."], "structure": {"cell": {"a": 8.093, "c": 4.22}, "sites": [["Ca", "2c", "1/3", "2/3", 0], ["Sn", "3f", 0.2165, 0, 0], ["Bi", "3g", 0.6506, 0, 0.5]], "relaxed_in": "r²SCAN+rVV10", "starting_structure": "a calculated one from the Alexandria database"}, "values": {"unscreened_plasma_energy_of_free_electrons_eV": 3.19, "least_unscreened_plasma_energy_over_polarisations_eV": 2.72, "polarisation_of_plasmon_and_onset": "along c", "lowest_plasmon_eV": 13.21, "interband_onset_eV": null, "reflectance_percent": {"450 nm": 64, "550 nm": 66, "633 nm": 60, "650 nm": 58}, "permittivity_at_633_nm": {"ε1": 18, "ε2": 37}, "interband_ε2": {"0.5 eV": 20, "0.75 eV": 18, "1 eV": 19, "1.25 eV": 27, "1.5 eV": 26, "2 eV": 39, "3 eV": 23, "5 eV": 4.2}, "colour_CIELAB": {"L*": 84, "a*": -3, "b*": 0, "C*": 3}, "sunlight_absorbed_by_an_opaque_piece_percent": 42, "daylight_through_a_10_nm_film_percent": 10, "width_of_hyperbolic_range_eV": 0.0, "absorption_of_a_small_sphere_in_water_um2_per_um3": {"400 to 700 nm": 7.9, "700 to 1350 nm": 3.0}, "mean_interband_ε2_from_800_to_2500_nm": 22}, "ground_state": {"method": "r²SCAN+rVV10", "program": "dft", "energy_above_hull_meV_per_atom": 103, "magnetic_order": "none"}, "notes_on_the_results": {"notes": ["The free electrons' plasma energy is 3.19 eV (2.7 across c and 4.0 along c). The plasmon is given for light polarised along c, where the crystal conducts best. That polarisation's ε₁ first rises through zero at 0.71 eV, but with an ε₂ of 25 that is too damped to count as a plasmon. The lowest zero that is sharp, or has little loss, is the plasmon at 13.21 eV.", "Up to 8 eV, the mean ε₂ of the transitions between bands has a local peak of 43 at 2.2 eV. For light polarised along c, the ε₂ of the transitions between bands is already over 1 at 0.3 eV, the lowest energy that is looked at, so no onset is given. A clear window, in which it stays under 1 just above the plasmon, is looked for only where the plasmon lies under 5 eV.", "At 633 nm, depending on the polarisation, it reflects 57% across c and 65% along c, a contrast of 8 points.", "The absorption of a small sphere of it in water has no strong, clear peak between 0.5 and 5 eV, but rises to 102 μm² per μm³ by 5 eV. The sphere's plasmon needs ε₁ near −3.5 and a small ε₂.", "From 2.03 eV to 2.35 eV, ε₁ is negative for one polarisation and positive for another, and that is the widest of several such stretches. But to count as hyperbolic it has to be larger in size than ε₂ in both, and no such range is 0.05 eV wide. Within that stretch it comes nearest at 2.18 eV, where ε is 11 + 43i across c and −12 + 44i along c.", "The remaining notes are on the crystal's structure and ground state.", "Spin–orbit coupling takes the ground state's density of states at the Fermi level from 0.34 to 0.42 per eV per atom."]}, "run_times": {"this_property": ["r²SCAN+rVV10 single point with independent-particle optics (8 atoms, 270 k-points, 130 bands, k·p interpolation between the k-points): 2.4 min on 4 vCPUs (Intel Xeon)."]}}